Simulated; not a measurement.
{"formula": "AgAl3As2Se2", "space_group": "P-4m2", "property": "second-order optical susceptibility", "method": {"name": "r²SCAN perturbation theory to third order, for the electrons at low frequency with the ions held", "program": "The DFT code, with our own scripts for the figures over directions", "known_error": "In our tests on 17 crystals with gaps over 1.5 eV in r²SCAN, a main entry was typically 15% from the one measured with infrared light and at worst 3 times it, in NaNO₂, and small entries were far rougher."}, "notes": ["The response has local fields but no excitons, and keeps r²SCAN's own gap, which is about 1.7 eV on its k-mesh, though a mesh can miss the band edges.", "d is half of χ⁽²⁾, in Voigt's notation with x, y and z along a, b and c. Symmetry, and Kleinman's at low frequency, gives the entries that aren't listed, and all change sign in the inverted crystal.", "A powder's d is Kurtz and Perry's root mean square over orientations, which ignores phase matching. The largest d is a size, without its sign.", "Miller's ratio is the powder's d over the cube of the mean linear susceptibility.", "The remaining notes are on the crystal's structure and ground state.", "r²SCAN puts Cu's and Ag's filled d levels too high, so such a compound's gap is typically 0.6 to 1.1 eV too narrow, and can close."], "values": {"powder_d_pm_per_V": 11.0, "largest_d_with_pump_and_harmonic_polarised_alike_pm_per_V": 15.1, "light_polarised_for_that_d": "at θ = 55° from z and φ = 0° from x", "d_pm_per_V": {"d31": 13.1}, "refractive_indices_for_light_polarised": {"across c": 2.649, "along c": 2.671}, "miller_ratio_pm_per_V": 0.05}, "structure": {"cell": {"a": 3.989, "c": 11.963}, "sites": [["Ag", "1a", 0, 0, 0], ["Al", "1d", 0, 0, 0.5], ["Al", "2f", 0.5, 0.5, 0.2622], ["As", "2g", 0, 0.5, 0.3806], ["Se", "2g", 0, 0.5, 0.8536]], "relaxed_in": "r²SCAN", "starting_structure": "a calculated one, made by putting other elements into a structure from the Materials Project or the Crystallography Open Database and relaxing it with the learned potential PET-OMat"}, "ground_state": {"method": "r²SCAN", "program": "dft", "energy_above_hull_meV_per_atom": 18, "magnetic_order": "none"}, "run_times": {"this_property": ["r²SCAN DFPT Raman tensors and χ⁽²⁾ with their ground state (8 atoms, 72 k-points, 576-point k-mesh for the density and further k-points of its own for the field's response): 4.9 min on 16 vCPUs (AMD EPYC)."]}}